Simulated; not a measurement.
{"formula": "Sr2BiScO6", "space_group": "P2_1/c", "property": "point defect", "of": {"defect": "N on O's site", "site": ["O", "4e", 0.3257, 0.2134, 0.0391]}, "method": {"name": "DD-RSH-CAM supercell at one k-point, with the atoms held where r²SCAN left them after a search in PBEsol, and corrected for its size", "program": "VASP 6.6.1, with our DFT code for the band gap and the permittivities, and pydefect 0.10.1 for the correction", "known_error": "Four deep acceptors' levels were 0.4 to 1.2 eV deeper than measured."}, "notes": ["In our tests on nine oxides of Zn, Cd or main-group metals, DD-RSH-CAM's gap was always wider than the measured one, by 0.7 eV on average. So this gap may be too wide, and levels may lie nearer one edge or both than is given.", "The remaining notes are on the crystal's structure and ground state.", "The gap in r²SCAN is typically 20 to 30% too narrow, by our tests."], "caution": "Some of these results are doubtful; see the notes after them.", "values": {"host_band_gap_eV": 5.01, "stable_charges": null, "transition_levels": [{"charges": "+3/+2", "above_valence_band_eV": 1.99, "below_conduction_band_eV": 3.02}, {"charges": "+2/0", "above_valence_band_eV": null, "below_conduction_band_eV": null}, {"charges": "0/-1", "above_valence_band_eV": 3.28, "below_conduction_band_eV": 1.73}]}, "structure": {"cell": {"a": 5.784, "b": 5.827, "c": 10.031, "beta": 125.2}, "sites": [["Sr", "4e", 0.2572, 0.0334, 0.7501], ["Bi", "2a", 0, 0, 0], ["Sc", "2d", 0.5, 0, 0.5], ["O", "4e", 0.1758, 0.0187, 0.2499], ["O", "4e", 0.2512, 0.7135, 0.0391], ["O", "4e", 0.3257, 0.2134, 0.0391]], "relaxed_in": "r²SCAN", "starting_structure": "a calculated one from the Alexandria database"}, "ground_state": {"method": "r²SCAN", "program": "our DFT code", "energy_above_hull_meV_per_atom": 0, "magnetic_order": "none"}, "notes_on_the_results": {"notes": ["Charges from +3 to −1 were calculated, in a supercell of 80 atoms whose images lie 11.6 Å apart. There, at one mean-value k-point, away from Γ, VASP relaxed 18 defect structures with PBEsol, and then, with r²SCAN, the best at each charge that the defect held. A relaxation stops, often at its first step in the second functional, once it is predicted to gain under 4 meV more in the first or 8 meV in the second, and that gain is counted. One that runs out of steps may have up to 50 meV left. The size correction (after Kumagai and Oba) uses a static permittivity of 19 to 22 by axis. Of three sites it is on the one that is lowest at a charge of −1, by 0.01 and 0.02 eV in PBEsol. Its other charges were started only there, and on another site its levels may differ.", "VASP then ran DD-RSH-CAM on five of the defect's structures and on the perfect cell, with the atoms held. Those are the states that were stable in r²SCAN or might become so, and the hybrid hasn't tested any other charge. The valence-band top is the perfect cell's highest level, moved by r²SCAN's step from its k-point to the true top, and the gap of 5.0 eV is DD-RSH-CAM's by our DFT code. These values leave out spin–orbit coupling, which widens the ground state's gap by 0.04 eV. DD-RSH-CAM's share of exact exchange falls from 100% at short range to 23% at long range, which is the inverse of the crystal's electronic permittivity, and is half way between at 0.3 Å.", "The study in r²SCAN has these doubts. The closed shell at a charge of +1 came out unstable beside a stable open one, from whose structure it wasn't started. So a lower form or spin of it may have been missed, and its energy and levels aren't settled. That charge may be the lowest in mid-gap, so the energy there isn't settled. The hybrid ran only on its structures, so a level beside a charge of +1 isn't settled here either.", "As the Fermi level rises through the gap, the defect's charge seems to go from +3 to +2, then 0, then −1. (+3/+2) lies 1.99 eV above the valence-band top and 3.02 eV below the conduction-band bottom. (+2/0) isn't settled, and came out 2.89 eV above the valence-band top and 2.12 eV below the conduction-band bottom. It takes more than one electron at once (negative U), and there the charge +1 lies 0.52 eV higher. (0/−1) lies 3.28 eV above the valence-band top and 1.73 eV below the conduction-band bottom.", "Counting from the valence-band top, the study from r²SCAN's energies, in HSE06's gap of 3.7 eV, has (+3/+2) at 1.11 eV; (+2/0) at 1.87 eV; (0/−1) at 2.26 eV. That puts (+3/+2) 2.60 eV, (+2/0) 1.83 eV and (0/−1) 1.45 eV below HSE06's conduction-band bottom. Not all of that study's levels are settled.", "At a charge of −1, it has 1 Sc at 2.05 Å, 1 Bi at 2.06 Å and 3 Sr at 2.55 to 2.82 Å, where O had 1 Bi at 2.10 Å, 1 Sc at 2.10 Å and 3 Sr at 2.54 to 2.89 Å. At a charge of 0, with one unpaired electron and 81% of the atoms' spin on one N, it has 1 Bi at 2.12 Å, 1 Sc at 2.16 Å and 3 Sr at 2.65 to 2.84 Å, where O had 1 Bi at 2.10 Å, 1 Sc at 2.10 Å and 3 Sr at 2.54 to 2.89 Å. At a charge of +2, with one unpaired electron and 86% of the atoms' spin on one N and one O, it has 1 O at 1.34 Å, 1 Sc at 2.23 Å and 1 Bi at 2.25 Å, where O had 1 Bi at 2.10 Å, 1 Sc at 2.10 Å and 3 Sr at 2.54 to 2.89 Å, and lies 0.3 Å off the site, and one O atom has moved 1.4 Å towards the defect's site. At a charge of +3, with two unpaired electrons and 87% of the atoms' spin on one N and one O, it has 1 O at 1.28 Å, where O had 1 Bi at 2.10 Å, 1 Sc at 2.10 Å and 3 Sr at 2.54 to 2.89 Å, and lies 0.3 Å off the site, and one O atom has moved 1.5 Å towards the defect's site.", "At a charge of +3, DD-RSH-CAM leaves a force of 2.9 eV/Å, net of any in the perfect cell, on an atom, so that state might gain up to some tenths of an eV by relaxing.", "No charge more positive than +3 was calculated, though it may reach one, so a level may be missing. Each charge's spin was chosen in PBEsol, at a k-point that splits degenerate levels, so a higher one may be the true one. Only the nearest neighbours are listed, so longer bonds may be left out."]}, "run_times": {"this_property": ["Our DFT code, r²SCAN DFPT permittivity and Born charges with their ground state (20 atoms, 60 k-points, 144-point k-mesh for the field's response in a reduced basis): 3.9 min on 16 vCPUs (Intel Xeon).", "Our DFT code, RPA@r²SCAN dielectric matrix at one q-point with its ground state (20 atoms, 2 k-points, 1,152 empty bands, 150 eV screening cutoff): 18 s on 16 vCPUs (AMD EPYC).", "Our DFT code, DD-RSH-CAM single point (20 atoms, 36 k-points): 54 s on 16 vCPUs (AMD EPYC).", "Our DFT code, DD-RSH-CAM's screened stand-in single point with band energies (20 atoms, 36 k-points, bands at 5 k-points): 2.0 min on 16 vCPUs (AMD EPYC).", "Our DFT code, r²SCAN single point (20 atoms, 36 k-points): 10 s on 4 vCPUs (Intel Xeon).", "Our DFT code, HSE06 single point with band energies (20 atoms, 36 k-points, bands at 5 k-points): 91 s on 16 vCPUs (Intel Xeon).", "Our DFT code, r²SCAN single point with band energies (20 atoms, 64 k-points, bands at 4 k-points): 52 s on 4 vCPUs (Intel Xeon).", "Our DFT code, r²SCAN DFPT Γ-point phonons, permittivity and Born charges with their ground state (20 atoms, 60 k-points, 144-point k-mesh for the field's response in a reduced basis): 12 min on 16 vCPUs (Intel Xeon).", "pydefect, finite-size charge corrections, 23 runs: 2 to 3 s each on 4 vCPUs (AMD EPYC), summing to 57 s.", "Its runs, timed or not, include those on the perfect crystal, and the semilocal search for the defect's structures."]}}